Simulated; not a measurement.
{"formula": "AlMoF6", "space_group": "Fm-3m", "property": "relaxed structure and formation energy", "method": {"name": "r²SCAN+U (U = 2.7 eV on Mo)", "program": "dft", "known_error": "On oxides and halides with a U in our tests, it missed measured formation enthalpies by 0.03 eV per atom and volumes by 1% on average. Its competing phases and elements may have used any of our builds. Put on one zero, their energies agreed within 0.13 meV per atom in nine of ten, but about one magnetic run in fifty ended in another state."}, "notes": ["A learned potential took the relaxation's first steps, and DFT finished it. No distortion of lower symmetry was looked for, except any that an order of spins or orbitals brings, so the crystal may be unstable against one.", "The hull is built from a list of measured and predicted phases of these elements, in the same method. Most of those were relaxed by a learned potential and then loosely by DFT, which in a few left the potential's cell as it was.", "The energies of the metals with a U, and of O₂, F₂ and Cl₂, each have a shift that is fitted to measured formation enthalpies.", "In our tests on fluorides of Cr and Co, the method favoured the metal's higher valence by about 0.2 eV per metal atom, which bears on the energy above the hull.", "The formation energy is relative to fcc Al, Mo's fitted energy and F₂'s fitted energy.", "Our list of phases has no other structure of this formula, so none was compared.", "Its gap is called direct or indirect in the zone of the magnetic cell, which is twice as large as the crystal's primitive cell and folds its bands.", "The gap in r²SCAN+U may be too narrow, but a U on Mo or W can also open a gap in a crystal that is really a metal.", "r²SCAN+U can choose the wrong magnetic order, or give one to a crystal that really has none."], "structure": {"cell": {"a": 7.715}, "sites": [["Al", "4a", 0, 0, 0], ["Mo", "4b", 0.5, 0.5, 0.5], ["F", "24e", 0.2333, 0, 0]], "relaxed_in": "r²SCAN+U (U = 2.7 eV on Mo)", "before_relaxation": {"source": "a calculated one, made by putting other elements into a structure from the Materials Project or the Crystallography Open Database and relaxing it with the learned potential PET-OMat", "space_group": "Fm-3m", "cell": {"a": 7.826}, "sites": [["Al", "4a", 0, 0, 0], ["Mo", "4b", 0.5, 0.5, 0.5], ["F", "24e", 0.2329, 0, 0]]}}, "values": {"formation_energy_eV_per_atom": -3.316, "energy_above_hull_meV_per_atom": 25, "band_gap_eV": 4.62, "gap_is_direct": true, "least_direct_gap_eV": 4.62, "density_g_per_cm3": 3.43, "volume_Å3_per_atom": 14.35, "magnetic_order": "antiferromagnetic", "kind_of_order_is_decided_in_this_method": true, "net_moment_μB_per_formula_unit": 0.0, "dimensions_of_bonding": 3, "is_polar": false, "nearest_neighbours_Å": {"Al–F": 1.8, "Mo–F": 2.06}, "neighbours": {"Al": "6 F at 1.80 Å [AlF₆ octahedron]", "Mo": "6 F at 2.06 Å [MoF₆ octahedron]", "F": "1 Al at 1.80 Å and 1 Mo at 2.06 Å (Al–F–Mo 180°)"}, "shortest_distances_of_other_pairs_Å": {"Al–Mo": 3.86}, "lowest_mixture_of_other_formulas": [{"formula": "AlF3", "space_group": "R-3c", "share_of_atoms": 0.5, "formation_energy_eV_per_atom": -3.886, "structure_is_from": "the Materials Project"}, {"formula": "MoF3", "space_group": "R-3c", "share_of_atoms": 0.5, "formation_energy_eV_per_atom": -2.795, "structure_is_from": "the Materials Project"}], "energy_above_that_mixture_meV_per_atom": 25}, "notes_on_the_results": {"notes": ["Through its 6 F, Al shares corners with 6 Mo. Through its 6 F, Mo shares corners with 6 Al.", "Occupations of the d shells' natural orbitals, out of 1 for each spin, with U = 2.7 eV on Mo: Mo, majority 0.98 × 3, 0.21 × 2 and minority 0.19 × 2, 0.08 × 3."]}, "run_times": {"relaxation_and_ground_state": ["The learned potential PET-MAD, first guess at the structure, which DFT may not use (8 atoms): 11 s on 4 vCPUs (AMD EPYC).", "r²SCAN+U single point, 5 runs (spin-polarised): from 5 s (8 atoms, 4×4×4 k-mesh, light settings) to 9 s (16 atoms, 32 k-points, light settings) on 4 vCPUs (AMD EPYC), summing to 38 s.", "r²SCAN+U relaxation (8 atoms, 5×5×5 k-mesh, spin-polarised, 6 steps): 10 s on 4 vCPUs (AMD EPYC).", "r²SCAN+U single point (8 atoms, 4×4×4 k-mesh, light settings): 4 s on 4 vCPUs (AMD EPYC).", "r²SCAN+U single point (16 atoms, 216 k-points, spin-polarised): 9 s on 16 vCPUs (AMD EPYC).", "r²SCAN+U single point (8 atoms, 432 k-points, spin-polarised): 8 s on 4 vCPUs (AMD EPYC).", "r²SCAN+U single point with band energies, 2 runs (16 atoms, 216 k-points, spin-polarised): 9 s (bands at 4 k-points) and 11 s (bands at 48 k-points) on 16 vCPUs (AMD EPYC).", "Together these used 12 vCPU-minutes."]}}